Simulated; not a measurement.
{"formula": "Cr2TiS4", "space_group": "C2/m", "property": "band gap", "method": {"name": "HSE06, without phonons or spin–orbit coupling", "program": "dft", "known_error": "In our tests on 44 magnetic insulators of 3d metals, HSE06 missed the measured gap, mostly an edge of absorption, by 0.7 eV on average, and was usually too wide."}, "notes": ["The least direct gap is taken within one spin.", "HSE06's band edges were sought on its k-mesh, at points where the ground state's bands lie at or near their edges, and where its own levels pointed to a narrower gap. So a place that symmetry doesn't fix is usually taken from those bands, and is only rough.", "HSE06 can open a false gap in a magnetic chalcogenide, pnictide or intermetallic compound of V, Cr, Fe, Co or Ni that is really a metal, or make a real gap far too wide: in one of our tests three times the measured one.", "Coordinates of k are in the reciprocal axes of the conventional cell.", "The remaining notes are on the crystal's structure and ground state.", "A non-collinear magnetic order, of which none was calculated, may be lower.", "r²SCAN can give a metal moments that are too large, or that the real one lacks, and can choose the wrong order."], "caution": "The crystal's structure or ground state is in some doubt; see the notes after the results.", "values": {"band_gap_eV": 0.47, "gap_type": "indirect", "valence_top_at": "near k = (0.03, 0.21, −0.34)", "conduction_bottom_at": "near k = (0.12, 0.16, −0.43)", "least_direct_gap_eV": 0.52, "least_direct_gap_at": "near k = (0.07, 0.19, −0.39)"}, "structure": {"cell": {"a": 13.011, "b": 3.469, "c": 6.141, "beta": 117.67}, "sites": [["Cr", "4i", 0.2639, 0, 0.278], ["Ti", "2a", 0, 0, 0], ["S", "4i", 0.1292, 0, 0.4477], ["S", "4i", 0.3649, 0, 0.0245]], "relaxed_in": "r²SCAN", "starting_structure": "a calculated one from the Materials Project"}, "ground_state": {"method": "r²SCAN", "program": "dft", "energy_above_hull_meV_per_atom": 10, "band_gap_eV": 0.0, "magnetic_order": "ferromagnetic", "kind_of_order_is_decided_in_this_method": false}, "notes_on_the_results": {"notes": ["At their nearest, the two edges' k-points lie 0.13 Å⁻¹ apart.", "Both edges belong to the majority spin.", "The remaining notes are on the crystal's structure and ground state.", "The magnetic order is undecided, since the lowest states are too close to rank with confidence.", "The gap depends on the order: in r²SCAN and on the same k-points, another state, with opposed spins and no net moment, has a gap of 0.24 eV.", "The ground state's bands, in r²SCAN, touch or overlap only slightly, and that functional can close a real gap."]}, "run_times": {"this_property": ["HSE06 single point with band energies, 4 runs (7 atoms, 135 k-points, spin-polarised): from 2.8 min (bands at 8 k-points) to 12 min (bands at 15 k-points) on 16 vCPUs, summing to 26 min.", "PBEsol+U single point, 2 runs (7 atoms, 36 k-points, spin-polarised): 7 to 10 s each on 4 vCPUs (Intel Xeon).", "PBEsol+U search for the lowest filling of the orbitals (7 atoms, 36 k-points, spin-polarised, light settings): 9 s on 4 vCPUs (Intel Xeon).", "Together these used 6.9 vCPU-hours."]}}